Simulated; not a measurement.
{"formula": "PtF6", "space_group": "Pnma", "property": "band gap", "method": {"name": "HSE06, without phonons or spin–orbit coupling", "program": "dft", "known_error": "In our one test on a magnet of a 4d or 5d metal HSE06's gap was about 2 eV wider than the measured one, and in 44 magnetic insulators of 3d metals it missed by 0.7 eV on average."}, "notes": ["HSE06 with spin–orbit coupling isn't set up here for magnets.", "Spin–orbit coupling, which is left out, may change this gap.", "Coordinates of k are in the reciprocal axes of the conventional cell.", "The remaining notes are on the crystal's structure and ground state.", "The crystal's molecules are separate and have unpaired electrons, so the run could miss a gap that needs those to stay on their own molecules, or the molecules to distort or pair up.", "The ground state's two gaps alone don't show whether spin–orbit coupling has inverted the bands.", "Without a U, r²SCAN+rVV10 can turn an insulating oxide or halide with moments into a metal.", "The magnetic orders were compared without spin–orbit coupling, which is strong on Pt, and can change which is lowest.", "r²SCAN+rVV10 can give a metal moments that are too large, or that the real one lacks, and can choose the wrong order."], "caution": "The crystal's structure or ground state is in some doubt; see the notes after the results.", "values": {"band_gap_eV": 1.02, "gap_type": "direct", "valence_top_at": "zone-boundary point k = (0, 0.5, 0.5)", "conduction_bottom_at": "zone-boundary point k = (0, 0.5, 0.5)", "least_direct_gap_eV": 1.02, "band_gap_with_spin_orbit_eV": null, "sizes_of_the_largest_moments_within_atomic_spheres_μB": {"Pt": 0.74, "F": 0.16}}, "structure": {"cell": {"a": 8.978, "b": 8.291, "c": 4.78}, "sites": [["Pt", "4c", 0.1269, 0.25, 0.0857], ["F", "4c", 0.007, 0.25, 0.7678], ["F", "4c", 0.2468, 0.25, 0.4043], ["F", "8d", 0.0076, 0.0911, 0.2448], ["F", "8d", 0.2468, 0.0914, 0.9281]], "relaxed_in": "r²SCAN+rVV10", "starting_structure": "a calculated one from the Materials Project"}, "ground_state": {"method": "r²SCAN+rVV10", "program": "dft", "energy_above_hull_meV_per_atom": 0, "band_gap_eV": 0.0, "band_gap_with_spin_orbit_eV": 0.09, "magnetic_order": "ferromagnetic"}, "notes_on_the_results": {"notes": ["Both edges belong to the minority spin.", "The valence bands are as high at a point near k = (0, 0, 0.39), to within 0.01 eV.", "The structure was relaxed as a metal's, since r²SCAN+rVV10 leaves it no gap.", "The remaining notes are on the crystal's structure and ground state.", "By the formula's charges, its Pt has four 5d electrons, and in an octahedron spin–orbit coupling usually leaves such an ion with no moment (J = 0). So the real crystal may well have no moments on Pt, and no order of them. In our tests K₂OsBr₆ and Ba₂YIrO₆ kept their moments even with the coupling, though both are really non-magnetic (Warzanowski et al., doi:10.1103/PhysRevB.108.125120, 2023; and Hammerath et al., arXiv:1707.06027, 2017)."]}, "run_times": {"this_property": ["HSE06 single point with band energies, 2 runs (28 atoms, 54 k-points, spin-polarised): 2.6 min (bands at 14 k-points) and 3.0 min (bands at 5 k-points) on 16 vCPUs."]}}